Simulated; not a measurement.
{"formula": "MnPdPtZn", "space_group": "I-4m2", "property": "electric field gradients and quadrupole couplings", "method": {"name": "r²SCAN", "program": "our DFT code", "known_error": "These runs use our DFT code's usual PAW data, as the ground state did."}, "notes": ["The gradients are for atoms at rest. Vzz is the tensor's principal value of largest size. A coupling is the size of eQVzz/h, for the isotope's tabulated quadrupole moment Q (Stone, IAEA, INDC(NDS)-0833, 2021).", "Spin–orbit coupling is left out, which can move the gradients at and beside Pt. In our tests it moved some heavy elements' by next to nothing, and Bi's in Bi₂Se₃ by over half.", "We haven't compared a gradient at Pt with measurement, so the known error doesn't cover it.", "The gradients are those of the magnetic state, whose order, uneven filling of the orbitals or slight distortion can give a site a gradient or an asymmetry that the structure's symmetry forbids. Where it makes a site's atoms differ, the largest is given. An NQR line leaves out the hyperfine field of that order, which would split it.", "The remaining notes are on the crystal's structure and ground state.", "r²SCAN can give a metal moments that are too large, or that the real one lacks, and can choose the wrong order."], "caution": "Some of these results are doubtful; see the notes after them.", "structure": {"cell": {"a": 4.066, "c": 6.959}, "sites": [["Mn", "2a", 0, 0, 0], ["Pd", "2c", 0, 0.5, 0.25], ["Pt", "2d", 0, 0.5, 0.75], ["Zn", "2b", 0, 0, 0.5]], "relaxed_in": "r²SCAN", "starting_structure": "a calculated one from the Alexandria database"}, "values": {"sites": {"Mn": {"Vzz_1e21_V_per_m2": -1.71, "asymmetry": 0.0, "isotope": "55Mn", "quadrupole_coupling_size_MHz": 13.6, "highest_NQR_line_MHz": 4.08}, "Pd": {"Vzz_1e21_V_per_m2": 5.53, "asymmetry": 0.0, "isotope": "105Pd", "quadrupole_coupling_size_MHz": 88.3, "highest_NQR_line_MHz": 26.5}, "Pt": {"Vzz_1e21_V_per_m2": 12.4, "asymmetry": 0.0, "Vzz_axis": "along c"}, "Zn": {"Vzz_1e21_V_per_m2": -1.18, "asymmetry": 0.0, "isotope": "67Zn", "quadrupole_coupling_size_MHz": 3.49, "highest_NQR_line_MHz": 1.05}}}, "ground_state": {"method": "r²SCAN", "program": "our DFT code", "energy_above_hull_meV_per_atom": 30, "magnetic_order": "antiferromagnetic"}, "notes_on_the_results": {"notes": ["By Löwdin's projections in our DFT code, Pt's d orbitals hold 9.25 electrons, and dxy + dx²−y² − (dxz + dyz)/2 − dz² is 0.00, with z along the axis of Vzz. These counts move charge from anions to cations, so they compare only between sites with like neighbours, and to about 0.03 electron. A positive imbalance makes Vzz more positive, but uneven p orbitals, which aren't counted, often outweigh it.", "The gradient at Pd and Pt is what is left of large parts that cancel. In our repeats of gradients over 0.3 × 10²¹ V/m² that passed our other checks, our DFT code's and VASP's sizes differed by over a quarter at 3 of 36 sites of Pd.", "At Mn, Pd and Zn, a coarser mesh of k-points may change the gradient by up to a quarter, or by 0.04 × 10²¹ V/m² where it is small.", "The remaining notes are on the crystal's structure and ground state.", "The crystal's relaxation began in space group F-43m with 4 atoms in the primitive cell, and didn't keep that symmetry.", "Against the structure on which the magnetic orders were first compared, the lowest one's relaxation strains the crystal by up to 12.5%."]}, "run_times": {"this_property": ["Our DFT code, r²SCAN single point with electric field gradients (8 atoms, 3,200 k-points, spin-polarised): 65 s on 16 vCPUs (Intel Xeon).", "Our DFT code, r²SCAN single point with electric field gradients on a coarser k-mesh as a check (8 atoms, 1,536 k-points, spin-polarised): 4.7 min on 4 vCPUs (Intel Xeon).", "Our DFT code, r²SCAN single point (8 atoms, 720 k-points, spin-polarised): 78 s on 4 vCPUs (Intel Xeon).", "Together these used 41 vCPU-minutes."]}}